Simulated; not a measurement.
{"formula": "Na2Mn3Br6Cl2", "space_group": "R-3m", "property": "magnetic ground state among collinear orders", "method": {"name": "r²SCAN+U+rVV10 (U = 1.7 eV on Mn)", "program": "dft", "known_error": "On oxides and halides with a U in our tests, it told rightly whether a magnet has a net moment or is an antiferromagnet in 158 of 184, missed measured ordered moments by 0.3 μB on average, and gave an order to 10 of 11 that really have none. Its competing phases and elements may have used any of our builds. Put on one zero, their energies agreed within 0.13 meV per atom in nine of ten, but about one magnetic run in fifty ended in another state."}, "notes": ["The moments are spins alone, and a site's is that within a sphere whose radius is about 0.4 of its atom's shortest bond.", "In our tests on five chlorides and bromides, the gap in r²SCAN with a U was up to 1.5 eV too narrow."], "caution": "Some of these results are doubtful; see the notes after them.", "values": {"magnetic_order": "antiferromagnetic", "kind_of_order_is_decided_in_this_method": false, "net_moment_μB_per_formula_unit": 0.0, "site_moments_μB": {"Mn": [4.52, -4.52], "Br": [0.04, -0.04], "Cl": [0.07, -0.07]}, "list_of_orders": [{"order": "the ground state's order (spins opposed in none of the Mn–Mn pairs at 3.84 Å, none at 6.65 Å and all at 7.31 Å)", "energy_meV_per_magnetic_atom": -0.4}, {"order": "parallel spins", "energy_meV_per_magnetic_atom": 0}, {"order": "spins opposed in 2/3 of the Mn–Mn pairs at 3.84 Å, 1/3 at 6.65 Å and 2/3 at 7.31 Å", "energy_meV_per_magnetic_atom": 1.2}, {"order": "spins opposed in 2/3 of the Mn–Mn pairs at 3.84 Å, 1/3 at 6.65 Å and 1/3 at 7.31 Å", "energy_meV_per_magnetic_atom": 1.3}]}, "structure": {"cell": {"a": 7.677, "c": 20.893}, "sites": [["Na", "6c", 0, 0, 0.3363], ["Mn", "9d", 0.5, 0, 0.5], ["Br", "18h", 0.1635, 0.8365, 0.2407], ["Cl", "6c", 0, 0, 0.103]], "relaxed_in": "r²SCAN+U+rVV10 (U = 1.7 eV on Mn)", "starting_structure": "a calculated one, made by putting other elements into a structure from the Materials Project or the Crystallography Open Database and relaxing it with the learned potential PET-OMat"}, "ground_state": {"method": "r²SCAN+U+rVV10", "program": "dft", "energy_above_hull_meV_per_atom": 30}, "notes_on_the_results": {"notes": ["By their coarse meshes of k-points, the list's energies can be several meV off.", "The magnetic order is undecided, since the lowest states are too close to rank with confidence. One of them has a net moment of 15.0 μB per formula unit, and the values are for another. Spins are parallel out to 6.65 Å, and opposed in all of the Mn–Mn pairs at 7.31 Å and in none at 7.68 Å. The spins form alternating (001) layers, 7.0 Å apart.", "This is the lowest state found from six collinear starts. The list's distances and energies, per Mn, are from rougher runs with fewer k-points, on the structure relaxed from parallel spins. With the full k-points, and relaxed only where that promised a gain, this state lies 0.4 meV per Mn below parallel spins. Relaxing this order promised next to no gain, so its structure is the one to which the parallel start relaxed. The gap depends on the order: in r²SCAN+U+rVV10 and on the same k-points, another state, with a net moment of 15.0 μB per formula unit, has a gap that is 0.09 eV narrower. In the rougher runs, an opposed order at +1.2 meV per Mn has a gap in r²SCAN+U+rVV10 that is 0.28 eV wider than parallel spins'. The list leaves out further states, from +2.0 up."]}}